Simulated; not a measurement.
{"film": "amorphous In–Ga oxide (In:Ga = 1:5)", "defect": "one added H", "method": "Plane-wave PAW DFT in VASP 6.6.1, with the potentials In_d, Ga_d_GW, Zn, O and H, at 450 eV, in a periodic amorphous cell of about 72 metal atoms, made self-consistent at the one k-point (¼, ¼, ¼). Each run begins with a rough one in PBEsol, which in a charged cell gives a BRMIX warning, as it starts from neutral atoms. Every run is a single point at a structure that r²SCAN relaxed in our DFT code, in a cell that a learned potential had quenched. A defect's structure is a minimum from a search about one site. It needn't be the lowest there, nor its charge the stable one. The cell has one defect for about 100 O, and a uniform background cancels any charge. Its O are matched to the perfect film's by the least movement, which also names any vacant site, and a distance from the defect is from the nearest of that site and its H. The O K edge is the absorption of X-rays by one O's 1s electron, in the dipole approximation, as the mean of three polarisations. The cell is made self-consistent, without spin, with a whole 1s electron or half of one taken from that O and from the cell, in the meta-GGA r²SCAN or LAK. With that density held, the empty levels are found at four special k-points. A line's energy is its level, plus the cost in total energy of the whole hole in the same functional, plus one constant for each method, which puts crystalline ZnO's highest peak at 537.6 eV, the median of seven published spectra, which span 1.1 eV. Lines are Gaussians, 1 eV wide at half height, and there are no vibrations or excitations of a second electron. Everything is for 528 to 548 eV. The edge is where the cross-section first reaches 0.25 Mb, the mean energy is weighted by it, and a peak is a maximum that stands out by 3% of the highest. An initial-state shift is the depth of r²SCAN's 1s level with no hole, less the mean in the perfect cell. For that, the levels of the half of the atoms that lie furthest from the defect are aligned with the perfect cell's. The O is the hydroxyl's, or at a vacancy the one within 4 Å whose level the vacancy changes most, up or down. It's compared with the O at the same site of the perfect film. A film's spectrum would be the mean over all its O. The initial-state shifts aren't corrected for the charged defect's periodic images or background. In, Ga and Zn count as bonded to O within 2.65, 2.35 and 2.5 Å, and to H within 2.45, 2.2 and 2.25, and H to O within 1.3.", "film's_making": "The film is modelled by 8 cubic, periodic and stoichiometric cells of 180 atoms, with no surface and no hydrogen of their own. A learned potential cooled each from a melt, at 10 K/ps from 1,900 to 700 K, at no pressure. r²SCAN relaxed the cells to zero pressure, though a cube keeps a shear stress of about 1 GPa, and aged them: it put a vacancy (neutral, and +2) or a proton at each O, or a hydride beside each metal atom, relaxed, undid that and relaxed again, and kept any form that was over 0.04 eV lower with no O–O or metal–metal bond. A wider search can still find lower ones. A sputtered or ALD film isn't made so, and its structure may differ.", "known_errors": "At three sites in r²SCAN with a whole hole, a 3×3×3 mesh in place of the four k-points changed the cross-section by 1% on average, and moved the edge and peaks by at most 0.1 eV, though a faint peak can come or go. No larger cell was tried, and no second code has repeated a spectrum.", "lab_check": "Six measured peaks of crystalline β-Ga₂O₃, In₂O₃ and Mg(OH)₂ were compared with our nearest ones. On the scale that we had fixed beforehand, from the highest peaks of ZnO and MgO, r²SCAN's with a whole hole were 1.0 eV off on average, or 30% of the peaks' spacing, which misses our bar of 15%. That matched different peaks of MgO, so after seeing the spectra we set the scale here on ZnO alone. On it the miss is 0.5 eV (15%) with a whole hole in either functional, which is no fresh test. Half a hole does as well on the oxides, but gives no separate first peak in the hydroxide. The heights weren't checked, and we found no measured spectrum of a film like these or of a defect.", "series": "O K edges: added H atoms in amorphous In–Ga oxide (In:Ga = 1:5)", "cell": {"name": "cell 5, site 147", "atoms_with_no_defect": "In12 Ga60 O108", "side_Å": 12.96, "film's_density_g/cm³": 5.5}, "charge": "+1", "hydrogen_is": "a hydroxyl", "atoms_within_4_Å_of_the_defect_or_described_below,_by_their_numbers_in_this_cell,_xyz_in_Å": "H 180: 0.00 0.00 0.00; O 144: 0.49 0.66 0.64; O 87: -0.31 -0.78 -1.16; Ga 71: 1.98 1.05 -0.42; Ga 47: 0.84 0.22 2.44; O 95: -0.38 -1.41 2.23; Ga 64: 0.50 -2.43 -1.22; Ga 36: -2.18 -1.30 1.22; Ga 15: -1.32 -0.02 -2.52; O 86: -2.35 2.12 0.27; O 122: 2.11 0.99 -2.24; O 89: 3.25 -0.14 0.17; O 130: -2.29 0.23 2.34; O 147: -3.22 -0.75 -0.26; O 78: -1.50 -2.96 0.51; Ga 35: -1.86 2.03 2.04; O 176: 2.07 2.83 0.07; O 100: -2.30 1.50 -2.21; O 115: 1.07 -3.45 0.23; O 110: 2.18 -2.13 -2.03; O 91: -0.15 3.08 -2.00; O 111: 2.04 1.71 2.59; Ga 53: 0.14 -3.23 1.86; Ga 29: -1.68 3.22 -1.02; O 141: 0.00 0.22 -3.87; O 103: 2.23 -0.83 3.06; Ga 23: 1.33 3.21 1.75; O 155: -0.40 3.07 2.39; Ga 62: -3.73 1.07 -0.53", "O": "atom 144", "is": "a hydroxyl's O", "neighbours_(and_how_many_O_each_metal_has)": "Ga at 1.88 Å (4 O), Ga at 1.89 Å (5 O); H at 1.043 Å", "from_the_defect_Å": 1.04, "in_the_perfect_film": "Ga at 1.82 Å (5 O), Ga at 1.85 Å (5 O)", "moved_from_there_Å": 0.42, "initial-state_shift_in_r²SCAN_eV": 1.05, "of_which_the_change_from_the_perfect_film_eV": 1.45, "absorption_in_the_perfect_film": {"cross-section_in_Mb_at_every_0.5_eV_from_528_eV": {"r²SCAN, whole hole": "0.00 0.00 0.00 0.00 0.00 0.01 0.05 0.13 0.24 0.42 0.69 0.97 1.21 1.26 1.02 0.75 0.59 0.52 0.54 0.54 0.56 0.63 0.68 0.66 0.62 0.58 0.52 0.48 0.46 0.43 0.39 0.38 0.39 0.44 0.48 0.47 0.43 0.40 0.38 0.39 0.42", "r²SCAN, half a hole": "0.00 0.00 0.00 0.00 0.01 0.03 0.07 0.13 0.21 0.35 0.58 0.76 0.96 1.25 1.30 1.08 0.80 0.68 0.65 0.65 0.68 0.77 0.82 0.81 0.76 0.72 0.65 0.59 0.57 0.52 0.47 0.44 0.46 0.53 0.58 0.54 0.50 0.47 0.45 0.47 0.49", "LAK, whole hole": "0.00 0.00 0.00 0.00 0.00 0.01 0.06 0.14 0.25 0.43 0.68 0.96 1.18 1.19 0.96 0.72 0.58 0.51 0.52 0.51 0.52 0.60 0.65 0.63 0.61 0.57 0.51 0.47 0.44 0.42 0.39 0.38 0.39 0.43 0.47 0.47 0.42 0.38 0.38 0.38 0.41"}, "peaks_in_eV_(and_Mb)": {"r²SCAN, whole hole": "534.3 (1.28), 539.0 (0.68), 545.2 (0.49)", "r²SCAN, half a hole": "534.8 (1.32), 539.1 (0.83), 545.0 (0.58)", "LAK, whole hole": "534.2 (1.22), 539.0 (0.65), 545.2 (0.48)"}, "edge_eV": {"r²SCAN, whole hole": 532.03, "r²SCAN, half a hole": 532.18, "LAK, whole hole": 532.0}, "mean_energy_eV": {"r²SCAN, whole hole": 538.75, "r²SCAN, half a hole": 539.08, "LAK, whole hole": 538.76}}, "absorption_with_the_defect": {"cross-section_in_Mb_at_every_0.5_eV_from_528_eV": {"r²SCAN, whole hole": "0.00 0.00 0.00 0.00 0.00 0.00 0.00 0.00 0.00 0.01 0.04 0.11 0.25 0.45 0.75 1.17 1.36 1.08 0.74 0.61 0.66 0.72 0.67 0.70 0.92 1.15 1.24 1.13 0.88 0.75 0.69 0.55 0.42 0.32 0.26 0.25 0.30 0.36 0.41 0.41 0.40", "r²SCAN, half a hole": "0.00 0.00 0.00 0.00 0.00 0.00 0.00 0.00 0.00 0.02 0.05 0.11 0.19 0.31 0.52 0.80 1.12 1.19 0.97 0.83 0.82 0.75 0.64 0.64 0.74 0.78 0.81 0.94 1.07 1.24 1.39 1.21 0.81 0.51 0.38 0.36 0.41 0.46 0.48 0.47 0.49", "LAK, whole hole": "0.00 0.00 0.00 0.00 0.00 0.00 0.00 0.00 0.00 0.01 0.04 0.09 0.22 0.41 0.69 1.11 1.37 1.15 0.79 0.61 0.61 0.67 0.66 0.69 0.89 1.14 1.21 1.08 0.85 0.70 0.67 0.58 0.44 0.34 0.26 0.25 0.28 0.34 0.39 0.41 0.40"}, "peaks_in_eV_(and_Mb)": {"r²SCAN, whole hole": "535.9 (1.37), 538.5 (0.72), 540.9 (1.24)", "r²SCAN, half a hole": "536.3 (1.22), 543.0 (1.39)", "LAK, whole hole": "536.0 (1.37), 540.9 (1.22)"}, "edge_eV": {"r²SCAN, whole hole": 534.01, "r²SCAN, half a hole": 534.29, "LAK, whole hole": 534.08}, "mean_energy_eV": {"r²SCAN, whole hole": 539.92, "r²SCAN, half a hole": 540.58, "LAK, whole hole": 539.93}}, "change_from_the_perfect_film_eV": {"edge": {"r²SCAN, whole hole": 1.98, "r²SCAN, half a hole": 2.11, "LAK, whole hole": 2.08}, "mean energy": {"r²SCAN, whole hole": 1.17, "r²SCAN, half a hole": 1.51, "LAK, whole hole": 1.17}}, "run_times": ["r²SCAN ground state, with core levels and field gradients, in VASP, 2 runs (180 to 181 atoms): 582 to 736 s each on 16 vCPUs (AMD EPYC).", "r²SCAN single point with a core hole, and its absorption at that density, in VASP, 2 runs (180 to 181 atoms): 1,723 to 2,353 s each on 16 vCPUs (AMD EPYC, Intel Xeon).", "r²SCAN single point with half a core hole, and its absorption at that density, in VASP, 2 runs (180 to 181 atoms): 2,391 to 3,151 s each on 16 vCPUs (AMD EPYC, Intel Xeon).", "LAK single point with a core hole, and its absorption at that density, in VASP, 2 runs (180 to 181 atoms): 2,583 to 3,515 s each on 16 vCPUs (AMD EPYC).", "LAK ground state, with core levels and field gradients, in VASP, 2 runs (180 to 181 atoms): 806 to 1,167 s each on 16 vCPUs (AMD EPYC)."]}